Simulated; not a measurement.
{"material": "amorphous Sb₁₁Te₅₉Se₃₀", "nominal_atomic_percent": {"Sb": 11.0, "Se": 30.0, "Te": 59.0}, "how_its_cells_were_made": "A learned potential (a NEP) cooled 6 melts of about 100 atoms (starting temperature 1200 K) at 0.7 K/ps, under 0.3 GPa, and another, PET-MAD, annealed them. VASP, in r²SCAN+rVV10 without spin, then relaxed each glass's atoms and volume at 0 K. The melts were cooled under a load, which was chosen to bring six trial glasses near their measured densities. So fast a quench leaves more disorder than a real glass has, and the composition may really crystallise or unmix.", "cell": "Number 6 of 6. One cell's values scatter about the glass's.", "atoms_in_the_cell": {"Sb": 12, "Se": 31, "Te": 61}, "structure": {"method": "A learned potential's quench, last relaxed in r²SCAN+rVV10 by our DFT code.", "cubic_cell_side_angstrom": 15.224, "positions_angstrom": {"Sb": [[7.63, 4.05, 8.68], [11.39, 4.31, 7.3], [11.79, 1.74, 3.32], [4.62, 4.48, 14.73], [15.06, 4.6, 14.01], [8.5, 0.63, 4.94], [5.43, 9.81, 6.19], [11.57, 10.22, 3.56], [10.05, 7.0, 10.04], [2.54, 12.32, 6.63], [8.87, 7.12, 6.22], [0.75, 7.79, 0.55]], "Se": [[3.97, 12.0, 8.81], [5.9, 8.38, 4.08], [7.18, 11.06, 9.96], [9.24, 1.86, 2.79], [14.86, 8.74, 7.01], [7.8, 7.05, 8.64], [9.66, 5.27, 2.95], [8.7, 4.17, 6.28], [9.38, 9.04, 2.78], [12.11, 12.12, 13.06], [8.91, 6.63, 12.4], [12.8, 7.98, 3.2], [11.26, 1.23, 5.89], [9.22, 9.87, 6.8], [7.46, 1.32, 8.37], [6.08, 0.52, 3.56], [10.24, 0.18, 9.62], [2.81, 9.86, 5.83], [2.54, 2.98, 15.19], [12.73, 11.65, 1.69], [1.78, 6.33, 13.44], [9.2, 0.0, 0.28], [3.38, 0.13, 12.72], [10.47, 4.37, 9.84], [5.51, 4.04, 1.97], [14.48, 5.73, 1.02], [0.23, 0.61, 12.67], [5.73, 12.19, 5.08], [12.41, 10.54, 9.31], [0.29, 11.94, 7.87], [11.31, 6.88, 7.02]], "Te": [[9.31, 13.9, 13.29], [3.71, 13.28, 2.24], [14.09, 0.48, 8.47], [2.07, 9.9, 10.82], [14.7, 12.01, 3.32], [2.84, 0.62, 6.07], [9.49, 11.38, 15.09], [6.94, 13.62, 10.82], [11.6, 10.65, 6.83], [6.22, 2.09, 14.05], [11.99, 4.55, 3.94], [5.47, 8.62, 11.57], [13.6, 8.18, 9.15], [0.42, 0.8, 2.08], [0.02, 8.63, 3.33], [10.5, 4.39, 13.96], [3.54, 5.5, 10.14], [14.47, 14.59, 4.22], [3.38, 2.7, 2.51], [7.46, 9.96, 13.29], [14.32, 4.98, 8.32], [12.97, 6.11, 12.56], [9.97, 7.07, 1.2], [14.95, 6.31, 5.94], [12.73, 8.41, 14.3], [6.42, 8.42, 0.17], [3.97, 12.82, 13.12], [0.48, 7.71, 11.42], [8.09, 3.77, 0.05], [1.07, 2.51, 7.17], [5.73, 6.19, 5.41], [4.71, 3.79, 8.3], [6.74, 1.57, 10.93], [1.44, 11.61, 13.04], [9.68, 13.22, 4.29], [3.22, 7.7, 8.45], [3.31, 10.54, 2.16], [7.65, 11.88, 1.88], [5.44, 14.15, 8.46], [3.85, 1.34, 10.49], [12.84, 0.87, 12.69], [13.34, 3.39, 10.89], [0.83, 2.78, 11.24], [13.35, 13.81, 14.51], [11.49, 13.85, 6.39], [0.69, 13.92, 9.44], [9.42, 10.45, 10.88], [3.25, 6.83, 1.67], [2.89, 6.24, 6.0], [4.96, 2.26, 5.22], [6.84, 14.38, 0.91], [1.69, 14.14, 0.53], [13.77, 10.18, 12.43], [4.02, 9.73, 14.8], [7.48, 13.09, 6.69], [14.93, 3.18, 4.84], [6.46, 6.02, 11.73], [9.73, 1.29, 11.87], [12.44, 14.13, 10.15], [12.31, 2.56, 15.16], [1.88, 5.04, 3.32]]}}, "density": {"method": "The volume that VASP's r²SCAN+rVV10 gave after the learned potential's quench.", "known_error": "It was about 4% under the measured density in 32 chalcogenide glasses and films.", "g_per_cm3": 5.5}, "thermal_conductivity": {"method": "Calculated by the harmonic theory of Allen and Feldman, in r²SCAN+rVV10 without spin, by our plane-wave PAW DFT code. That relaxed the cell's atoms again at its volume, to 0.003 eV/Å, and found its force constants by perturbation theory, at 300 eV and Γ. They were interpolated to 4×4×4 wavevectors. The long-ranged forces of the Born charges are left out in this cell, where the filled and empty levels at that k-point, which may be a defect's, lie within 0.5 eV, and the levels there are smeared by 0.05 eV. A mode's diffusivity sums its couplings to the others by the heat flux, and we gave that sum's delta function a Gaussian's standard deviation of 0.27 meV, which is four spacings of the lower half of the modes. The modes have Bose–Einstein statistics, and the structure is frozen at every temperature. Anharmonicity, the long free paths of sound waves, any electrons' heat and a film's interfaces are left out.", "known_error": "It usually reads low, and it failed its check on changes. For about 35 chalcogenide glasses and films at room temperature, it gave a median of about 0.75 of the measured value, and 0.6 to 1.15 for eight in ten. Most bulk selenides read about 0.7, as did Ge₂Sb₂Te₅, the best-measured film, while one laboratory's films and two Te-rich glasses mostly read high. It followed the changes among bulk Ge–Ga–Se glasses, but among like tellurides it did worse than assuming none. Other temperatures are unchecked, and many such glasses soften or crystallise below 600 K.", "at_300_k_w_per_m_k": 0.142, "along_x_y_and_z_at_300_k_w_per_m_k": [0.15, 0.146, 0.13], "by_temperature_w_per_m_k": {"100 K": 0.134, "150 K": 0.138, "200 K": 0.14, "250 K": 0.141, "300 K": 0.142, "400 K": 0.142, "500 K": 0.142, "600 K": 0.143}}, "run_times": ["r²SCAN+rVV10 relaxation, perturbation theory and Allen–Feldman sums in our DFT code (104 atoms): 4,063 s on 16 vCPUs (AMD EPYC)."]}